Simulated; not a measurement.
{"formula": "MnRhAs", "space_group": "P-62m", "property": "plasma frequency and Fermi velocity", "method": {"name": "r²SCAN", "program": "The DFT code and BoltzTraP2 26.3.1", "known_error": "In our tests on 28 metals, its plasma frequencies missed the measured ones by 13% in the median and were mostly too high, most of all in the magnets Fe and FeSn, at 1.7 and 2.6 times the measured."}, "notes": ["BoltzTraP2 interpolated the bands from 168 irreducible k-points. The sums over the Fermi surface are at 300 K, without spin–orbit coupling. The plasma frequency is Drude's, unscreened. All electrons are taken to have one mean free path λ, which isn't calculated. Correlations that make electrons heavier are left out.", "These are the figures of the magnetic order that is given, and can change much with that order.", "The remaining notes are on the crystal's structure and ground state.", "r²SCAN can give a metal moments that are too large, or that the real one lacks, and can choose the wrong order.", "r²SCAN's large moments on Mn made several metals' volumes over 5% too large in our tests."], "structure": {"cell": {"a": 6.472, "c": 3.723}, "sites": [["Mn", "3f", 0.4103, 0, 0], ["Rh", "3g", 0.7465, 0, 0.5], ["As", "1a", 0, 0, 0], ["As", "2d", "1/3", "2/3", 0.5]], "relaxed_in": "r²SCAN", "starting_structure": "a measured one from the Crystallography Open Database"}, "values": {"plasma_frequency_eV": 2.43, "rms_fermi_velocity_1e5_m_per_s": 2.45, "resistivity_times_mean_free_path_1e-16_ohm_m2": 23.4, "lowest_plasma_frequency_eV": 2.3, "highest_plasma_frequency_eV": 2.68, "resistivity_times_mean_free_path_along_best_axis_1e-16_ohm_m2": 22.4, "resistivity_times_mean_free_path_along_worst_axis_1e-16_ohm_m2": 25.5}, "ground_state": {"method": "r²SCAN", "program": "dft", "energy_above_hull_meV_per_atom": 0, "magnetic_order": "antiferromagnetic"}, "notes_on_the_results": {"notes": ["The plasma frequency is 2.30 eV in the ab plane and 2.68 along c, with a root mean square of 2.43.", "The resistivity times λ is 22.4 × 10⁻¹⁶ Ω m² in the ab plane and 25.5 along c, with a harmonic mean of 23.4."]}, "run_times": {"this_property": ["r²SCAN single point with band energies, 5 runs (18 atoms, 448 k-points, spin-polarised): from 52 s (bands at 32 k-points) to 5.4 min (bands at 320 k-points) on 16 vCPUs, summing to 16 min.", "BoltzTraP2, band interpolation and Boltzmann transport, 3 runs (18 atoms, 12 bands): from 2 s (32 irreducible k-points) to 5 s (168 irreducible k-points) on 4 vCPUs (AMD EPYC), summing to 10 s.", "Together these used 4.3 vCPU-hours."]}}